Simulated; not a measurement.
{"formula": "K2CaZrSe4", "space_group": "P2/m", "property": "phonon spectrum", "method": {"name": "harmonic phonons by finite displacements in r²SCAN+rVV10", "program": "The DFT code for the forces and phonopy 4.13 for the interpolation, with our own scripts for the force constants and sums", "known_error": "In our tests of r²SCAN on insulators without moments, the highest optical frequency at Γ, without any longitudinal shift, was typically 1.3% from the measured one (91 crystals) and the entropy at 298 K 1.2% (62), with nine in ten within about 6 and 4%, but one soft polar mode was 30% too low."}, "notes": ["The force constants are from frozen waves at 8 distinct wavevectors, on a superlattice that is at least 8 Å across.", "The LO–TO splitting is from Born charges and ε∞ found by perturbation theory with r²SCAN.", "The optical frequencies at Γ are without the shift of the longitudinal modes.", "On a superlattice under 10 Å across the displacements may be off by 5% or more, since it has few of the long waves on which they rest.", "The sums over the modes are given whether or not the crystal survives to each temperature, and leave out anharmonicity and thermal expansion.", "An instability between the calculated wavevectors could be missed, as could a weak one to a uniform strain.", "The Debye temperature is that of a Debye spectrum with the same mean frequency, and can lie far from the usual one, which rests on the sound waves.", "The dispersion's lines are in the reciprocal axes of the conventional cell, and run from Γ up to the wave that doubles the primitive cell. A point with * is interpolated, which is least sure for the lowest branches, and can make a real mode imaginary. At ζ = 0 the longitudinal modes have their shift for that direction. On a superlattice under 10 Å across, a low mode with * can be off by half or more, as one was in our test of HfVGe.", "Wavevectors q are in the reciprocal axes of the conventional cell."], "caution": "The crystal's structure or ground state is in some doubt; see the notes after the results.", "structure": {"cell": {"a": 7.179, "b": 4.081, "c": 7.855, "beta": 107.04}, "sites": [["K", "1a", 0, 0, 0], ["K", "1e", 0.5, 0.5, 0], ["Ca", "1f", 0, 0.5, 0.5], ["Zr", "1g", 0.5, 0, 0.5], ["Se", "2m", 0.2588, 0, 0.7048], ["Se", "2n", 0.2838, 0.5, 0.2986]], "relaxed_in": "r²SCAN+rVV10", "starting_structure": "a calculated one from the Alexandria database"}, "values": {"has_imaginary_modes": false, "highest_frequency_cm-1": 263, "optical_frequencies_at_gamma_cm-1": [67, 80, 81, 100, 112, 113, 125, 125, 126, 129, 133, 145, 152, 158, 159, 176, 184, 192, 197, 233, 244], "highest_longitudinal_frequency_at_gamma_cm-1": 263, "frequencies_at_zone_boundary_cm-1": {"q = (0, 0, 1/2)": [41, 43, 69, 76, 82, 85, 93, 100, 104, 112, 120, 129, 131, 135, 148, 148, 161, 163, 183, 184, 195, 210, 235, 258], "q = (1/2, 0, 1/2)": [46, 49, 53, 64, 74, 75, 97, 107, 110, 127, 128, 128, 133, 143, 146, 153, 162, 168, 193, 198, 204, 212, 222, 243], "q = (1/2, 0, 0)": [49, 54, 76, 82, 82, 86, 90, 99, 106, 109, 116, 122, 126, 136, 148, 153, 167, 178, 184, 196, 198, 210, 235, 259], "q = (1/2, 1/2, 1/2)": [66, 75, 77, 79, 80, 106, 115, 117, 126, 127, 129, 134, 136, 140, 150, 151, 158, 161, 179, 183, 186, 203, 230, 246], "q = (0, 1/2, 1/2)": [69, 86, 90, 93, 104, 106, 108, 110, 120, 122, 123, 133, 134, 140, 143, 165, 166, 176, 181, 186, 195, 196, 217, 229], "q = (1/2, 1/2, 0)": [71, 87, 90, 92, 97, 104, 104, 108, 118, 123, 127, 135, 137, 138, 140, 158, 166, 166, 173, 185, 186, 199, 228, 243], "q = (0, 1/2, 0)": [71, 76, 81, 97, 103, 104, 109, 112, 120, 133, 134, 137, 139, 139, 147, 154, 164, 169, 179, 181, 199, 199, 218, 230]}, "dispersion_cm-1": {"(ζ, 0, 0)": {"ζ = 0": [0, 0, 0, 67, 80, 81, 101, 112, 114, 125, 126, 127, 129, 133, 145, 156, 159, 163, 184, 191, 197, 229, 240, 259], "ζ = 1/8*": [17, 18, 26, 67, 81, 82, 101, 110, 113, 120, 121, 129, 130, 138, 147, 153, 159, 165, 184, 192, 197, 229, 238, 259], "ζ = 1/4*": [33, 34, 50, 69, 84, 84, 100, 105, 110, 110, 120, 128, 133, 142, 143, 150, 166, 168, 184, 191, 196, 226, 235, 259], "ζ = 3/8*": [45, 47, 71, 74, 81, 87, 96, 102, 102, 109, 119, 126, 129, 135, 147, 152, 167, 175, 184, 193, 196, 217, 235, 259], "ζ = 1/2": [49, 54, 76, 82, 82, 86, 90, 99, 106, 109, 116, 122, 126, 136, 148, 153, 167, 178, 184, 196, 198, 210, 235, 259]}, "(0, ζ, 0)": {"ζ = 0": [0, 0, 0, 78, 80, 93, 100, 113, 125, 125, 126, 129, 133, 145, 152, 158, 159, 169, 176, 184, 192, 233, 243, 244], "ζ = 1/8*": [26, 30, 48, 82, 91, 97, 98, 107, 117, 121, 130, 133, 139, 143, 156, 158, 159, 173, 174, 183, 189, 228, 238, 243], "ζ = 1/4*": [49, 57, 90, 90, 92, 101, 103, 107, 116, 122, 126, 139, 140, 143, 153, 162, 163, 168, 171, 179, 194, 217, 226, 240], "ζ = 3/8*": [66, 72, 86, 99, 100, 102, 108, 112, 119, 120, 139, 140, 141, 144, 146, 150, 166, 171, 172, 176, 201, 205, 219, 233], "ζ = 1/2": [71, 76, 81, 97, 103, 104, 109, 112, 120, 133, 134, 137, 139, 139, 147, 154, 164, 169, 179, 181, 199, 199, 218, 230]}, "(0, 0, ζ)": {"ζ = 0": [0, 0, 0, 67, 80, 81, 100, 112, 114, 125, 126, 129, 130, 133, 145, 156, 159, 169, 184, 188, 196, 197, 237, 260], "ζ = 1/8*": [14, 15, 23, 67, 82, 82, 98, 109, 113, 121, 125, 130, 131, 138, 145, 155, 157, 168, 183, 188, 196, 200, 236, 260], "ζ = 1/4*": [28, 28, 44, 69, 84, 87, 94, 102, 113, 113, 123, 131, 133, 143, 146, 147, 158, 166, 182, 187, 196, 205, 236, 259], "ζ = 3/8*": [38, 38, 62, 72, 85, 87, 95, 96, 107, 113, 122, 130, 135, 136, 147, 147, 160, 164, 182, 185, 196, 209, 235, 258], "ζ = 1/2": [41, 43, 69, 76, 82, 85, 93, 100, 104, 112, 120, 129, 131, 135, 148, 148, 161, 163, 183, 184, 195, 210, 235, 258]}}, "density_of_states": {"bin_width_cm-1": 20, "percent_of_modes": [0, 1, 3, 8, 12, 15, 15, 13, 12, 8, 4, 6, 3]}, "mean_frequency_cm-1": 138, "mean_frequency_by_element_cm-1": {"K": 125, "Ca": 189, "Zr": 138, "Se": 132}, "debye_temperature_of_the_mean_frequency_K": 266, "widest_gap_cm-1": 0, "zero_point_energy_meV_per_atom": 25.7, "vibrational_free_energy_meV_per_atom": {"50 K": 25, "100 K": 21, "200 K": -2, "298 K": -35, "600 K": -182, "1000 K": -436}, "vibrational_entropy_J_per_K_mol_atoms": {"50 K": 4.2, "100 K": 13.6, "200 K": 28.0, "298 K": 37.4, "600 K": 54.4, "1000 K": 67.1}, "isochoric_heat_capacity_J_per_K_mol_atoms": {"50 K": 9.0, "100 K": 17.9, "200 K": 22.8, "298 K": 23.9, "600 K": 24.7, "1000 K": 24.9}, "isochoric_specific_heat_at_298_K_J_per_g_K": 0.364, "mean_on_site_force_constant_N_per_m": {"K": 39, "Ca": 91, "Zr": 123, "Se": 90}, "rms_displacement_along_one_axis_at_298_K_Å": {"K": 0.127, "Ca": 0.099, "Zr": 0.097, "Se": 0.095}, "rms_displacement_along_one_axis_at_0_K_Å": {"K": 0.061, "Ca": 0.051, "Zr": 0.042, "Se": 0.043}, "rms_displacement_by_axis_at_298_K_Å": {"K": {"a": 0.133, "b": 0.129, "c": 0.121}, "Ca": {"a": 0.094, "b": 0.096, "c": 0.106}, "Zr": {"a": 0.092, "b": 0.096, "c": 0.097}, "Se": {"a": 0.094, "b": 0.094, "c": 0.094}}}, "ground_state": {"method": "r²SCAN+rVV10", "program": "dft", "energy_above_hull_meV_per_atom": 22, "magnetic_order": "none"}, "notes_on_the_results": {"notes": ["The zone's boundary is listed only where a wave doubles the cell. The softest mode there has 47% of its kinetic energy on Se and 47% on Zr, and moves the atoms mostly along b. Zr moves furthest.", "The spectrum has no gap wider than 6 cm⁻¹.", "The remaining notes are on the crystal's structure and ground state.", "The crystal lies 22 meV per atom above another structure of this formula, one from our own calculations in space group C2/c.", "At its size, the gap in r²SCAN+rVV10 is typically 20 to 40% too narrow, by our tests, and can be under half the real one."]}, "run_times": {"this_property": ["r²SCAN+rVV10 single point (8 atoms, 128 k-points): 30 s on 4 vCPUs (Intel Xeon).", "r²SCAN+rVV10 single point, 77 runs: from 8 s (8 atoms, 128 k-points) to 42 s (16 atoms, 64 k-points) on 16 vCPUs, summing to 26 min.", "r²SCAN DFPT permittivity and Born charges with their ground state (8 atoms, 100 k-points, 440-point k-mesh for the density and further k-points of its own for the field's response): 2.4 min on 16 vCPUs (Intel Xeon).", "phonopy, phonon spectrum and thermal properties from given force constants (8 atoms): 2 s on 4 vCPUs (Intel Xeon).", "phonopy, phonon density of states from given force constants (8 atoms): 2 s on 4 vCPUs (Intel Xeon).", "phonopy, phonon dispersion from given force constants (8 atoms): 1 s on 4 vCPUs (Intel Xeon).", "Together these used 7.5 vCPU-hours."]}}